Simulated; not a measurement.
{"formula": "Ba8Au2In3", "space_group": "Cmmm", "property": "Mössbauer parameters", "of": {"nucleus": "197Au"}, "method": {"name": "r²SCAN", "program": "dft", "known_error": "Those of linear gold(I) were 11 to 38% too small, and those of square-planar gold(III) up to 1.9 mm/s off, most of all where the measured one is near zero."}, "notes": ["Spin–orbit coupling is left out, which can move the gradients at and beside Au and In. In our tests it moved some heavy elements' by next to nothing, and Bi's in Bi₂Se₃ by over half.", "The line was fitted to shifts from −1.47 to +2.45 mm/s, so one outside that range may be further off."], "caution": "The crystal's structure or ground state is in some doubt; see the notes after the results.", "structure": {"cell": {"a": 9.964, "b": 17.747, "c": 6.12}, "sites": [["Ba", "4i", 0, 0.1865, 0], ["Ba", "4i", 0, 0.3961, 0], ["Ba", "8q", 0.2251, 0.122, 0.5], ["Au", "4j", 0, 0.2689, 0.5], ["In", "2c", 0.5, 0, 0.5], ["In", "4g", 0.1533, 0, 0]], "relaxed_in": "r²SCAN", "starting_structure": "a calculated one from the Alexandria database"}, "values": {"sites": {"Au": {"isomer_shift_mm_per_s": null, "quadrupole_splitting_mm_per_s": 0.56, "Vzz_1e21_V_per_m2": 5.22, "asymmetry": 0.19, "Vzz_axis": "along a"}}}, "ground_state": {"method": "r²SCAN", "program": "dft", "energy_above_hull_meV_per_atom": 90, "magnetic_order": "none"}, "notes_on_the_results": {"notes": ["The parameters are for atoms at rest. Velocities are for the γ ray of 77.3 keV. The splitting has the sign of eQVzz, for the ground level's tabulated quadrupole moment Q of +547 mb (Stone, IAEA, INDC(NDS)-0833, 2021).", "At Au the isomer shift comes out as +7.16 mm/s.", "At Au, a coarser mesh of k-points changes the quadrupole splitting by 0.06 mm/s.", "By Löwdin's projections in the DFT code, Au's d orbitals hold 9.70 electrons, and dxy + dx²−y² − (dxz + dyz)/2 − dz² is −0.01, with z along the axis of Vzz. These counts move charge from anions to cations, so they compare only between sites with like neighbours, and to about 0.03 electron. A positive imbalance makes Vzz more positive, but uneven p orbitals, which aren't counted, often outweigh it.", "The isomer shift is against a source in Pt, from the density at the nucleus by a straight line that is fitted to the measured shifts of 12 sites. It misses those by nearly a fifth of their range, so the shift isn't given as a value.", "The remaining notes are on the crystal's structure and ground state.", "Started from a learned potential's guess instead, DFT relaxes the crystal into another form, with space group Cmmm and 43.11 Å³ per atom, which is 20 meV per atom lower, and which the energy above the hull doesn't count."]}, "run_times": {"this_property": ["r²SCAN single point with electric field gradients (13 atoms, 420 k-points): 81 s on 4 vCPUs (Intel Xeon).", "r²SCAN single point with electric field gradients on a coarser k-mesh as a check (13 atoms, 180 k-points): 47 s on 4 vCPUs (Intel Xeon).", "r²SCAN single point (13 atoms, 180 k-points): 38 s on 16 vCPUs (Intel Xeon).", "Together these used 19 vCPU-minutes."]}}